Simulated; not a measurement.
{"formula": "Ag2ZnF4", "space_group": "Pbam", "property": "band gap", "method": {"name": "HSE06, without phonons or spin–orbit coupling, but for the values that name the coupling", "program": "dft", "known_error": "In our tests on 80 compounds of Cu or Ag, HSE06 missed the measured gap by 0.35 eV on average, and was usually too narrow."}, "notes": ["Coordinates of k are in the reciprocal axes of the conventional cell."], "structure": {"cell": {"a": 6.201, "b": 9.509, "c": 3.115}, "sites": [["Ag", "4g", 0.0485, 0.343, 0], ["Zn", "2b", 0, 0, 0.5], ["F", "4g", 0.1947, 0.0622, 0], ["F", "4h", 0.15, 0.8157, 0.5]], "relaxed_in": "r²SCAN", "starting_structure": "a calculated one from the Open Quantum Materials Database"}, "values": {"band_gap_eV": 2.66, "gap_type": "indirect", "valence_top_at": "zone-boundary point k = (0, 0, 0.5)", "conduction_bottom_at": "Γ", "least_direct_gap_eV": 2.81, "least_direct_gap_at": "Γ", "band_gap_with_spin_orbit_eV": 2.56}, "ground_state": {"method": "r²SCAN", "program": "dft", "energy_above_hull_meV_per_atom": 0, "band_gap_eV": 1.27, "magnetic_order": "none"}, "notes_on_the_results": {"notes": ["The gap with spin–orbit coupling is HSE06's, less the 0.10 eV that the coupling takes from the gap in r²SCAN on this structure."]}, "run_times": {"this_property": ["HSE06 single point with band energies (14 atoms, 72 k-points, bands at 4 k-points): 31 s on 16 vCPUs (AMD EPYC).", "r²SCAN+SOC single point with band energies (14 atoms, 48 k-points, with a search for the band edges over many further k-points): 14 s on 16 vCPUs (AMD EPYC).", "Together these used 12 vCPU-minutes.", "Of these, the runs added for a study of the band edges with spin–orbit coupling (methods run: r²SCAN+SOC) used 3.7 vCPU-minutes.", "A calculation may also rest on runs that weren't added for it."]}}